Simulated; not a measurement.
{"fragment": "TaF5", "formula": "TaF5", "covered_by": "CH3*, 10 in the cell, or 6.5 a nm²", "face": "TaSi₂(10-12)", "about": "Part of a network of reactions for the thermal atomic layer deposition of TaSi2 on itself. The slab was cut from the crystal at rev-vdW-DF2's lattice (a = 4.800, c = 6.586 Å), and is 7.6 Å thick, with its lowest 52% of atoms held and Si outermost. In rev-vdW-DF2 it had the lowest surface energy of 24 endings of 6 low-index faces that aren't polar, each in its smallest cell, at chemical potentials midway between those of the film's equilibria with its two neighbouring solids. In rev-vdW-DF2's tests of this slab with Cl, CO and an adatom, a finer k-mesh than the energies' moved an energy of adsorption by up to 0.009 eV (0.6%), a wider cell (where the site was the same) by 0.01 eV (0.7%), and more held layers by 0.06 eV (3.8%), where the percentages are of those energies' mean size.", "method": "Plane-wave PAW DFT in our DFT code. rev-vdW-DF2 made the structures and vibrations, from starts that learned potentials proposed, and r²SCAN+rVV10, optB88-vdW and RPBE are single points on those structures. optB88-vdW is close kin to rev-vdW-DF2, so their agreement shows little. RPBE has no dispersion, so it binds large fragments too weakly, to the slab and to each other. A star marks what is adsorbed. Energies are electronic, with no zero-point energy unless they say so. PET-MAD ran with D3 dispersion. The slab is Ta27Si60, with its lowest 45 atoms held, in a cell of 1.53 nm² by 27.5 Å, with a dipole correction. Its k-mesh is 2×2 shifted for structures and 3×3 shifted for energies, which are extrapolated from a Gaussian smearing of 0.2 eV. Each energy had a search for lower electronic states. rev-vdW-DF2's also tested for a magnet, and the other methods have spin only where it found one. In a bond or a structure the slab's atoms are marked (s) and the layer's (l), and z is from the slab's highest atom under the layer alone. Atoms count as bonded within 1.22 times the sum of their covalent radii plus 0.1 Å, and hollows of different stacking aren't told apart. Wavenumbers are with the slab held still, so by the reduced mass the stretch of a bond to one of its atoms is too low, by up to about half where that atom is much the lighter. The layer is held still too, so the stretch of a heavy atom's bond to one of its light atoms can be several times too low. The layer's copies are spectators, and whatever the equation names is added to them. Every structure has that same count, which stay whole on the slab but are arranged anew, and its energy is taken against the layer alone, as its own search arranged it, which needn't be the lowest way. What is added can squeeze the spectators into the rest of a small cell, which can cost more than on a wide face at this coverage. Only a metal atom that is added, bare or in a complex, may bond to spectators, and not if one of its ligands is their like. Any other bond to one counts as another species, and so as another step. Whether such a layer would form, or last at a process's temperature, isn't tested here.", "the_layer_alone_in_rev-vdW-DF2": {"copies_by_their_bonds": {"C to 1 Si": 6, "C to 1 Si and 1 Ta; H to 1 Ta": 4}, "it_rebuilds_the_face": "It moves atoms of the slab by up to about 0.9 Å."}, "known_errors": ["Against 9 binding energies of H, O and small molecules on Ru, Rh and Ir, derived from measurements, the mean absolute error was 0.33 eV (29% of the mean size) in rev-vdW-DF2, 0.49 (43%) in r²SCAN+rVV10, 0.33 (29%) in optB88-vdW and 0.29 (25%) in RPBE. In rev-vdW-DF2, all of them were too strong. RPBE's error is mostly that of NH₃ and two alkanes, which it binds too weakly or not at all. In rev-vdW-DF2, 7 differences between them of over 0.2 eV (0.61 on average) were 25% off, and 100% had the right sign. So rev-vdW-DF2 missed our pass mark (0.2 eV and 25%, with differences under 50% off and 85% right in sign). Trends between faces are barely tested. No measured case had a halogen, a precursor or a large ligand, or was on Mo or a compound.", "In all 26 whole reactions that were checked against tabulated enthalpies (of metal halides, carbonyls and RuO₄), all four methods put the way from the gaseous precursor to the film too far uphill, by a mean 1.6 to 1.9 eV a molecule (47% to 57% of the mean size). Their spread doesn't show this error, and how it's shared among the steps is unknown.", "That check is of clean faces. Among spectators only two values were checked, water's binding among O on Ru and CO's barrier to burning among O on Rh (with 0.44 of a layer, against the measured 0.5), and the mean absolute error was 0.18 eV (20% of the mean size) in rev-vdW-DF2, 0.33 (37%) in r²SCAN+rVV10, 0.18 (21%) in optB88-vdW and 0.27 (30%) in RPBE. These are too few for a pass.", "A lower arrangement may exist. A fragment that is no step's reactant has seldom had such a start.", "Of 161 random states and tops on covered faces, a search twice as long from another seed found one lower by over 0.1 eV for 29 (18%), by 1.12 eV at most, and only a higher one for 25. It found one for 1 of the 2 that had none.", "In 14 random cases with no spin in the narrower cells, VASP's r²SCAN+rVV10 gave the saddles' heights over their two ends within 0.008 eV of this program's on average (1.0% of their mean size), and 0.04 eV at worst."], "search": "The learned potential PET-MAD relaxed 112 starts, and then 64 changes to the lowest. The starts brought the free molecule down onto the layer or into a hole in it, or took its poses from the clean face, so a lower form may lie behind a barrier. Another learned potential relaxed the lowest again. DFT relaxed 5 of the proposed structures.", "reaction": "TaF5(g) → TaF5*", "its_energy_eV": {"covered": {"rev-vdW-DF2": -0.44, "r²SCAN+rVV10": -0.66, "optB88-vdW": -0.59, "RPBE": 0.3, "range": "0.96 eV, 193% of their mean size (0.22 eV without RPBE)", "signs": "differ, but only by RPBE's"}, "clean": {"rev-vdW-DF2": -0.72, "r²SCAN+rVV10": -0.92, "optB88-vdW": -0.85, "RPBE": 0.06}}, "rise_from_the_clean_face_eV": {"rev-vdW-DF2": 0.28, "r²SCAN+rVV10": 0.26, "optB88-vdW": 0.26, "RPBE": 0.24, "range": "0.04 eV, 15% of their mean size (0.02 eV without RPBE)", "signs": "agree"}, "entrance": {"about": "A rough estimate of what it costs to get through the layer. PET-MAD pressed the molecule through the layer onto the slab and lifted it off in several ways, and DFT relaxed only the highest point of the lowest one or two, with the height of its centre held and springs that keep its bonds from stretching far, which can raise it. A point whose layer then moved by over 0.8 Å is passed over, so the easiest way in may be lower. It lay 2.3 Å from the slab. That is no saddle, it includes any rearranging of the layer, and the factor has no entropy. The layer moved by up to 0.7 Å in that relaxation, so a point further in may lie higher.", "above_the_free_molecule_eV": {"rev-vdW-DF2": 0.59, "r²SCAN+rVV10": 0.23, "optB88-vdW": 0.41, "RPBE": 2.17, "range": "1.94 eV, 228% of their mean size (0.36 eV without RPBE)", "signs": "agree"}, "°C": [200, 300, 400], "log10_Boltzmann_factor": {"rev-vdW-DF2": [-6.2, -5.2, -4.4], "r²SCAN+rVV10": [-2.4, -2.0, -1.7], "optB88-vdW": [-4.3, -3.6, -3.0], "RPBE": [-23.1, -19.0, -16.2], "range": [20.7, 17.0, 14.5], "range_without_RPBE": [3.8, 3.2, 2.7]}}, "in_rev-vdW-DF2": {"bonded": "it lies clear of the slab; Ta to a spectator's C", "bonded_on_the_clean_face": "Ta to 1 Si; F to 1 Ta", "bonds_to_the_slab_Å": "none, and the nearest contact is 3.67 Å", "own_bonds_Å": {"Ta1–F2": 1.89, "Ta1–F3": 1.9, "Ta1–F4": 1.89, "Ta1–F5": 1.89, "Ta1–F6": 1.85}, "bader_charge_e": -0.15, "bader_charges_e": {"Ta1": 3.08, "F2": -0.66, "F3": -0.67, "F4": -0.65, "F5": -0.65, "F6": -0.6}, "work_function_eV": {"the_layer_alone": 3.65, "with_it": 3.99}, "wavenumbers_cm-1": "16 21 30 44 86 92 99 183 192 200 213 220 286 596 620 624 664 687", "to_the_nearest_spectators_Å": ["Ta1–C(l) 2.77", "F2–H(l) 2.56", "F3–H(l) 2.74", "F5–H(l) 2.77"], "structure_Å": "Ta1 0.00 0.00 3.79; F2 -1.55 -0.44 2.80; F3 0.79 -1.57 3.06; F4 1.74 0.65 4.12; F5 -0.69 1.73 4.08; F6 -0.43 -0.71 5.44; C(l) 0.65 1.21 1.38; H(l) -3.98 -0.03 2.10; H(l) -0.25 -3.77 1.81; H(l) -1.57 3.23 1.91"}, "notes": ["TaF5* is bound differently on the clean face (Ta to 1 Si; F to 1 Ta), so the two faces' values are of unlike states."], "doubts": ["Some of these results are doubtful; see the notes after them."], "notes_on_the_results": {"doubts": ["TaF5*, with the layer, moves an atom of the slab by about 1.22 Å, so it doesn't simply lie on the face as that was cut."]}, "run_times": ["a search for a fragment's layers with the learned potential PET-MAD (167 atoms): 6,184 s on 16 vCPUs (AMD EPYC).", "anneals by molecular dynamics, and relaxations with a learned potential, and not DFT (127 atoms): 109 s on one shared H100.", "relaxations with a learned potential, and not DFT, 2 runs (127 to 133 atoms): 2 s each on one shared H100.", "rev-vdW-DF2 relaxation of a slab in our DFT code, 10 runs (127 to 133 atoms): 189 to 653 s each on 16 vCPUs (AMD EPYC, Intel Xeon).", "rev-vdW-DF2 single point on a slab in our DFT code, with a search for lower electronic states, 6 runs (127 to 133 atoms): 50 to 1,069 s each on 16 vCPUs (AMD EPYC, Intel Xeon).", "a search for a fragment's poses with the learned potential PET-MAD (93 atoms): 420 s on 16 vCPUs (AMD EPYC).", "a search for a fragment's poses among spectators with the learned potential PET-MAD (133 atoms): 1,640 s on 16 vCPUs (AMD EPYC).", "r²SCAN+rVV10 single point on a slab in our DFT code, with a search for lower electronic states, 4 runs (127 to 133 atoms): 207 to 512 s each on 16 vCPUs (AMD EPYC, Intel Xeon).", "optB88-vdW single point on a slab in our DFT code, with a search for lower electronic states, 4 runs (127 to 133 atoms): 105 to 302 s each on 16 vCPUs (AMD EPYC, Intel Xeon).", "RPBE single point on a slab in our DFT code, with a search for lower electronic states, 4 runs (127 to 133 atoms): 74 to 157 s each on 16 vCPUs (AMD EPYC, Intel Xeon).", "rev-vdW-DF2 force constants of an adsorbate by finite differences in our DFT code (133 atoms): 1,271 s on 16 vCPUs (AMD EPYC).", "rev-vdW-DF2 relaxation with a molecule's height held in our DFT code, with the learned potential PET-MAD choosing the steps, 2 runs (133 atoms): 280 to 409 s each on 16 vCPUs (AMD EPYC, Intel Xeon)."]}